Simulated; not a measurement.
{"property": "migration barrier of a dopant or an impurity", "host": "Ni", "host_structure": "fcc", "guest": "Si", "defect": "Si on a site of Ni, paired with a vacancy of Ni", "definition": "The highest point of the lowest path that was found on which the guest can travel without end in at least one direction, counted from the defect's lowest form (a form is a relaxed local minimum). As for diffusion in equilibrium, the path needn't pass through that form, though a guest that starts there has to get out of it first. Only paths on which the vacancy stays within 3.5 Å of the guest's site count, so the path has any way that the vacancy needs round the guest as well as their exchange. It leaves out the energy to form the vacancy.", "method": "Plane-wave PAW DFT in our DFT code, on the host's r²SCAN lattice, with the supercell fixed and all atoms free. Forms were relaxed from many starts and joined by climbing-image elastic bands, in r²SCAN at 420 eV, in 108 sites with 2×2×2 k-points. In all it took 13 relaxations and 8 bands in r²SCAN. r²SCAN's barrier is from single points on the deciding structures, at 520 eV with 5×5×5 k-points. The moments were free, from one start in which none was reversed. There is no zero-point, thermal, spin–orbit or added dispersion term.", "known_errors": "r²SCAN missed 10 measured activation energies of solutes in Cu and Al by 0.23 eV on average (at worst 0.56 too low). No other host was checked. The search can miss a lower form or path. A second one, with other random starts and twice the effort, moved 3 of 97 barriers by over 0.1 eV. VASP, on the same structures, came within 0.02 eV of 18 r²SCAN barriers of closed-shell defects in hosts with a gap, on average, and 0.11 at worst.", "migration_barrier_eV": {"r2SCAN": 1.09}, "r2SCAN_barrier_is_for_travel": "in all three dimensions", "highest_hop_in_which_the_guest_moves": {"top_over_the_lowest_form_eV": {"r2SCAN": 0.89}, "top_over_its_own_lower_end_in_r2SCAN_as_relaxed_eV": 0.88}, "diffusion_by_thermal_vacancies": {"about": "The activation energy is the formation energy, less the binding (positive if they attract), plus the migration barrier, all in r²SCAN.", "r2SCAN_vacancy_formation_eV": 1.52, "r2SCAN_binding_of_the_lowest_pair_eV": 0.12, "r2SCAN_activation_energy_eV": 2.49}, "directions": {"about": "These are r²SCAN's as relaxed, and those by extent count from form A. Directions and planes are in the conventional cell, and stand for their equivalents, which together may span more dimensions than one path does. All but the lowest had a lighter search, and so are upper bounds.", "r2SCAN_barriers_by_extent_of_travel_eV": {"in all three dimensions": 1.05}}, "path": {"about": "Structures and energies here are r²SCAN's as relaxed, before the final single points, and energies count from form A. A letter stands for all of a form's copies by symmetry, and a hop may be taken either way. Up to five of the lowest forms are listed, with those on the path. Other atoms than those named may lie well off their sites.", "forms": {"A": {"r2SCAN_energy_eV": 0.0, "is": "Si on a site of Ni, with a site of Ni empty 2.5 Å from its own. Nearest to the guest are 11 Ni at 2.41 to 2.47 Å."}, "B": {"r2SCAN_energy_eV": 0.12, "is": "Si on a site of Ni, with a site of Ni empty 3.5 Å from its own. Nearest to the guest are 12 Ni at 2.44 to 2.46 Å."}}, "hops": [{"hop": 1, "between": ["A", "A"], "largest_moves": "Ni by 2.4 Å", "r2SCAN_energies_along_it_eV": [0.0, 0.24, 0.86, 1.05, 0.84, 0.27, 0.0], "is_the_highest": true}, {"hop": 2, "between": ["A", "A"], "largest_moves": "Si by 2.4 Å", "r2SCAN_energies_along_it_eV": [0.0, 0.22, 0.71, 0.88, 0.7, 0.22, 0.0]}], "a_sequence_of_hops_that_repeats": [1, 2], "at_the_highest_saddle": "Nearest to the guest are 11 Ni at 2.23 to 2.57 Å."}, "r2SCAN_as_relaxed_by_sites_in_the_supercell_eV": {"108": 1.05}, "structures": {"about": "The cells are the host's r²SCAN ones. The atoms are those within 4.5 Å of the guest, in Å from it, as r²SCAN relaxed them. The saddle needn't lie beside the lowest form.", "space_group": "Fm-3m (225)", "conventional_cell_ang": [[3.478, 0.0, 0.0], [0.0, 3.478, 0.0], [0.0, 0.0, 3.478]], "supercell_ang": [[0.0, -10.433, 0.0], [-10.433, 0.0, 0.0], [0.0, 0.0, -10.433]], "lowest_form": ["Si 0.00 0.00 0.00", "Ni -0.01 1.71 1.69", "Ni -1.71 0.01 1.69", "Ni -1.71 0.01 -1.70", "Ni -0.01 1.71 -1.70", "Ni 1.73 1.72 0.00", "Ni -1.72 -1.73 0.00", "Ni 1.75 -0.01 1.73", "Ni 0.01 -1.75 1.73", "Ni 1.75 -0.01 -1.73", "Ni 0.01 -1.75 -1.73", "Ni 1.75 -1.75 0.00", "Ni 0.00 3.45 0.00", "Ni -3.45 0.00 0.00", "Ni 0.01 -0.01 3.48", "Ni 0.01 -0.01 -3.48", "Ni 3.50 -0.01 0.00", "Ni 0.01 -3.50 0.00", "Ni -3.44 1.72 1.72", "Ni -1.72 3.44 1.72", "Ni -3.44 1.72 -1.72", "Ni -1.72 3.44 -1.72", "Ni -1.72 1.72 3.45", "Ni -1.72 1.72 -3.45", "Ni 1.75 3.46 1.73", "Ni -3.46 -1.75 1.73", "Ni 1.75 3.46 -1.73", "Ni -3.46 -1.75 -1.73", "Ni 1.75 1.72 3.47", "Ni -1.72 -1.75 3.47", "Ni 1.75 1.72 -3.47", "Ni -1.72 -1.75 -3.47", "Ni 3.49 1.72 1.74", "Ni -1.72 -3.49 1.74", "Ni 3.49 1.72 -1.74", "Ni -1.72 -3.49 -1.74", "Ni 1.75 -1.75 3.47", "Ni 1.75 -1.75 -3.47", "Ni 3.49 -1.75 1.74", "Ni 1.75 -3.49 1.74", "Ni 1.75 -3.49 -1.74", "Ni 3.49 -1.75 -1.74"], "highest_saddle": ["Si 0.00 0.00 0.00", "Ni -0.87 1.85 0.87", "Ni -0.05 -1.59 -1.71", "Ni 1.71 -1.59 0.05", "Ni 1.69 0.17 -1.69", "Ni -1.80 -1.59 0.04", "Ni -0.04 -1.59 1.80", "Ni -1.77 0.19 -1.64", "Ni 1.64 0.19 1.77", "Ni 1.60 1.91 0.09", "Ni -0.09 1.91 -1.60", "Ni -1.82 0.03 1.82", "Ni -0.04 -3.32 0.04", "Ni 3.43 0.19 0.05", "Ni -0.05 0.19 -3.43", "Ni -3.51 0.18 0.05", "Ni -0.05 0.18 3.51", "Ni -0.02 3.79 0.02", "Ni 1.71 -3.30 -1.71", "Ni -1.79 -3.31 -1.71", "Ni 1.71 -3.31 1.79", "Ni 1.69 -1.56 -3.43", "Ni 3.43 -1.56 -1.69", "Ni -1.79 -1.55 -3.43", "Ni 3.43 -1.55 1.79", "Ni -1.79 -3.31 1.79", "Ni -3.52 -1.56 -1.69", "Ni 1.69 -1.56 3.52", "Ni 1.68 1.91 -3.42", "Ni 3.42 1.91 -1.68", "Ni -3.55 -1.60 1.79", "Ni -1.79 -1.60 3.55", "Ni -1.78 1.91 -3.41", "Ni 3.41 1.91 1.78", "Ni -3.43 1.91 1.74", "Ni -1.74 1.91 3.43", "Ni -3.50 1.91 -1.66", "Ni 1.66 1.91 3.50", "Ni 1.69 3.65 -1.69", "Ni -1.78 3.64 -1.66", "Ni 1.66 3.64 1.78"]}, "warnings_in_any_run_including_those_set_aside": {"cutoff_below_recommended": "The cutoff of 420 eV is below the recommended 500 eV.", "neb_electronic_states": "The barrier may be based on energies from two different electronic states."}, "run_times": ["a stretch of the search, which is many r²SCAN relaxations and elastic bands, in our DFT code (107 atoms): 5,645 s on 32 vCPUs (AMD EPYC).", "r²SCAN single point, at the higher cutoff and on the finer mesh, in our DFT code, 4 runs (107 atoms): 166 to 218 s each on 16 vCPUs (AMD EPYC).", "r²SCAN single point, at the higher cutoff and on the finer mesh, in our DFT code, 8 runs (107 atoms): 770 to 1,531 s each on 32 vCPUs (AMD EPYC, Intel Xeon).", "r²SCAN relaxation and single point of a cell without the pair, in our DFT code, 3 runs (107 to 108 atoms): 285 to 460 s each on 16 vCPUs (AMD EPYC).", "r²SCAN relaxation and single point of a cell without the pair, in our DFT code, 6 runs (107 to 108 atoms): 807 to 1,675 s each on 32 vCPUs (AMD EPYC, Intel Xeon)."]}